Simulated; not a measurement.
{"formula": "La2Cu2AsO2Se", "space_group": "P4mm", "property": "magnetic ground state among collinear orders", "method": {"name": "r²SCAN", "program": "dft", "known_error": "On metals with no moment on V to Ni or in an f shell in our tests, it told rightly whether a magnet has a net moment or is an antiferromagnet in 4 of 7, gave moments to 7 of 18 that have no magnetic order, and made weak magnets' moments several times too large. Its competing phases and elements may have used any of our builds. Put on one zero, their energies agreed within 0.13 meV per atom in nine of ten, but about one magnetic run in fifty ended in another state."}, "values": {"magnetic_order": "none", "kind_of_order_is_decided_in_this_method": true, "net_moment_μB_per_formula_unit": 0.0}, "structure": {"cell": {"a": 4.019, "c": 9.055}, "sites": [["La", "1a", 0, 0, 0], ["La", "1b", 0.5, 0.5, 0.2762], ["Cu", "2c", 0.5, 0, 0.6302], ["As", "1a", 0, 0, 0.4798], ["O", "2c", 0.5, 0, 0.1371], ["Se", "1b", 0.5, 0.5, 0.806]], "relaxed_in": "r²SCAN", "starting_structure": "a calculated one from the Open Quantum Materials Database"}, "ground_state": {"method": "r²SCAN", "program": "dft", "energy_above_hull_meV_per_atom": 51}, "notes_on_the_results": {"notes": ["No lower state came from starting with parallel or opposed spins."]}}